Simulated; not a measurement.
{"formula": "Cu3POSe3", "space_group": "Cm", "property": "point defect", "of": {"defect": "N on O's site"}, "method": {"name": "HSE06 supercell at one k-point, with the atoms held where r²SCAN left them after a search in PBEsol, and corrected for its size", "program": "VASP 6.6.1, with our DFT code for the band gap and the permittivities, our DFT code for the step to the valence-band top, and pydefect 0.10.1 for the correction", "known_error": "Only two deep acceptors' levels were checked, which were 0.06 and 0.13 eV deeper than measured. Any check of this hybrid's levels against measurement, here or in the notes, used r²SCAN's step from the supercell's highest filled level to the valence-band top. None was repeated with the hybrid's own step, which is used here. That step is calculated in our DFT code, and is taken to be the same in VASP."}, "notes": ["Charges from +1 to −1 were calculated, in a supercell of 48 atoms whose images lie 9.9 Å apart. There, at one mean-value k-point, away from Γ, VASP relaxed nine defect structures with PBEsol, and then, with r²SCAN, the best at each charge that the defect held. A relaxation stops, often at its first step in the second functional, once it is predicted to gain under 4 meV more in the first or 8 meV in the second, and that gain is counted. One that runs out of steps may have up to 50 meV left. The size correction (after Kumagai and Oba) uses a static permittivity of 9.6 to 15.2 by axis.", "Only the nearest neighbours are listed, so longer bonds may be left out.", "The remaining notes are on the crystal's structure and ground state.", "r²SCAN binds monovalent Cu in oxides too weakly against divalent Cu and the metal, by about 0.1 eV for each Cu atom in our test against measurement. So it makes Cu₂O unstable against CuO and Cu, though the real one is stable.", "r²SCAN puts Cu's and Ag's filled d levels too high, so such a compound's gap is typically 0.6 to 1.1 eV too narrow, and can close."], "caution": "Some of these results are doubtful; see the notes after them.", "values": {"host_band_gap_eV": 1.27, "stable_charges": [0, -1], "transition_levels": [{"charges": "0/-1", "above_valence_band_eV": null, "below_conduction_band_eV": null}]}, "structure": {"cell": {"a": 8.215, "b": 7.454, "c": 6.353, "beta": 129.07}, "sites": [["Cu", "2a", 0, 0, 0], ["Cu", "4b", 0.1694, 0.282, 0.5932], ["P", "2a", 0.6441, 0, 0.1264], ["O", "2a", 0.5835, 0, 0.31], ["Se", "2a", 0.9981, 0, 0.364], ["Se", "4b", 0.0346, 0.264, 0.8372]], "relaxed_in": "r²SCAN", "starting_structure": "a calculated one from the Open Quantum Materials Database"}, "ground_state": {"method": "r²SCAN", "program": "our DFT code", "energy_above_hull_meV_per_atom": 122, "magnetic_order": "none"}, "notes_on_the_results": {"notes": ["VASP then ran HSE06 on two of the defect's structures and on the perfect cell, with the atoms held. Those are the states that were stable in r²SCAN or might become so, and the hybrid hasn't tested any other charge. The valence-band top is the perfect cell's highest level, moved by HSE06's own step from its k-point to the true top, and the gap of 1.3 eV is HSE06's by our DFT code. The step from the perfect cell's highest filled level to the valence-band top is 0.46 eV, by two HSE06 runs in our DFT code on r²SCAN's structures: the perfect supercell at its one k-point, and the crystal's own cell on a k-mesh. Having only one k-point shifts that level, usually downwards through the exact exchange, and counting the step from it cancels that error.", "A carrier that is widely spread in r²SCAN isn't shown to be localised in the hybrid. In so small a cell its exchange with itself and the size correction then make its level too deep, so that isn't settled. In our tests such acceptors came out 0.15 to 0.35 eV deeper than measured.", "As the Fermi level rises through the gap, the defect's charge goes from 0 to −1. (0/−1) isn't settled, and came out 0.08 eV above the valence-band top and 1.19 eV below the conduction-band bottom. No positive state was found to be stable in the gap.", "At a charge of −1, it has 1 P at 1.55 Å and 2 Cu at 1.95 Å, where O had 1 P at 1.53 Å. At a charge of 0, with one unpaired electron and 53% of the atoms' spin on two Cu and one N, it has 1 P at 1.55 Å and 2 Cu at 1.92 Å, where O had 1 P at 1.53 Å."]}, "run_times": {"this_property": ["Our DFT code, r²SCAN single point (8 atoms, 60 k-points): 7 s on 4 vCPUs (Intel Xeon 6975P-C).", "Our DFT code, HSE06 single point with band energies (8 atoms, 5×5×5 k-mesh, bands at 2 k-points): 2.2 min on 16 vCPUs (AMD EPYC).", "Our DFT code, r²SCAN single point with band energies (8 atoms, 128 k-points, bands at 4 k-points): 18 s on 4 vCPUs (Intel Xeon 6975P-C).", "Our DFT code, r²SCAN DFPT Γ-point phonons, permittivity and Born charges with their ground state (8 atoms, 252 k-points, further k-points of its own for the field's response): 2.5 min on 16 vCPUs (AMD EPYC).", "pydefect, finite-size charge corrections, 9 runs: 2 to 3 s each on 4 vCPUs (AMD EPYC), summing to 25 s.", "Our DFT code, HSE06 single point of the perfect supercell for the step to the valence-band top (48 atoms, 1 k-point): 44 s on 16 vCPUs (Intel Xeon).", "Our DFT code, HSE06 single point with band edges for the step to the valence-band top (8 atoms, 150 k-points): 79 s on 16 vCPUs (Intel Xeon).", "Its runs, timed or not, include those on the perfect crystal, and the semilocal search for the defect's structures."]}}